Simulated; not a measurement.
{"formula": "Pr2Co15Al2", "space_group": "R-3m", "property": "Bader charges", "method": {"name": "r²SCAN, with Bader's analysis of the density", "program": "our DFT code", "known_error": "In our tests on ten compounds of lanthanides with 4f in the core, our DFT code's charge on the lanthanide was 0.03 to 0.08 e higher than VASP's, and no other element's differed by more."}, "notes": ["Sites are numbered by element in the order of the structure's list, and are given only where an element's atoms differ by 0.05 e or more.", "A Bader charge is not an oxidation state: in a salt it's usually smaller, and in an alloy it also counts how the atoms share the space.", "Our own script averages the atoms' charges, and gives any maximum of the density on a bond between two like atoms of a non-metal or metalloid to those atoms.", "Electrons between the atoms, as in an electride, count as an atom's unless the density has a maximum there.", "The remaining notes are on the crystal's structure and ground state.", "Pr is calculated as trivalent, with its 4f electrons held in the core, so their moment and levels are left out. Its PAW file is pslibrary's, regenerated with an added f projector that was set by agreement with VASP.", "r²SCAN puts the magnetic metals Cr, Fe and Co too low in energy beside many of their compounds, so one that has been made can seem unstable, most of all where that element is among its competing phases.", "r²SCAN can give a metal moments that are too large, or that the real one lacks, and can choose the wrong order."], "values": {"mean_charges_e": {"Pr": 1.45, "Co": -0.4, "Al": 1.54}, "charges_of_unlike_sites_e": {"Co1": -0.64, "Co2": -0.33, "Co3": -0.35}, "mean_basin_volumes_Å3": {"Pr": 18.2, "Co": 13.4, "Al": 7.4}}, "structure": {"cell": {"a": 8.404, "c": 12.39}, "sites": [["Pr", "6c", 0, 0, 0.3533], ["Co", "9d", 0.5, 0, 0.5], ["Co", "18f", 0.2806, 0, 0], ["Co", "18h", 0.1656, 0.8344, 0.1821], ["Al", "6c", 0, 0, 0.1039]], "relaxed_in": "r²SCAN", "starting_structure": "a calculated one from the Materials Project"}, "ground_state": {"method": "r²SCAN", "program": "our DFT code", "energy_above_hull_meV_per_atom": 61, "magnetic_order_without_4f_moments": "ferromagnetic"}, "run_times": {"this_property": ["Our DFT code, r²SCAN single point with Bader charges (19 atoms, 400 k-points, spin-polarised): 80 s on 16 vCPUs (AMD EPYC)."]}}